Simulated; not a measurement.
{"formula": "K2BeSnF6", "space_group": "P1", "property": "band gap", "method": {"name": "HSE06, without phonons or spin–orbit coupling, but for the values that name the coupling", "program": "dft"}, "notes": ["The change that spin–orbit coupling makes to the gap is from HSE06 made self-consistent with it.", "Coordinates of k are in the reciprocal axes of the conventional cell."], "caution": "The crystal's structure or ground state is in some doubt; see the notes after the results.", "structure": {"cell": {"a": 5.068, "b": 6.213, "c": 7.001, "alpha": 91.21, "beta": 104.41, "gamma": 119.89}, "sites": [["K", "1a", 0, 0, 0], ["K", "1a", 0.4154, 0.2085, 0.6169], ["Be", "1a", 0.2414, 0.6537, 0.8209], ["Sn", "1a", 0.4468, 0.7169, 0.3523], ["F", "1a", 0.1232, 0.8275, 0.3172], ["F", "1a", 0.4611, 0.7948, 0.6847], ["F", "1a", 0.2102, 0.4005, 0.8456], ["F", "1a", 0.4288, 0.8355, 1.0353], ["F", "1a", 0.7945, 1.0812, 0.4309], ["F", "1a", 0.9305, 0.6483, 0.7432]], "relaxed_in": "r²SCAN", "starting_structure": "a calculated one from the Alexandria database"}, "values": {"band_gap_eV": 5.91, "gap_type": "indirect", "valence_top_at": "zone-boundary point k = (0.5, 0, −0.5)", "conduction_bottom_at": "zone-boundary point k = (0.5, 0, 0)", "least_direct_gap_eV": 5.95, "least_direct_gap_at": "zone-boundary point k = (0.5, 0, −0.5)", "band_gap_with_spin_orbit_eV": 5.89, "least_direct_gap_with_spin_orbit_eV": 5.93}, "ground_state": {"method": "r²SCAN", "program": "dft", "energy_above_hull_meV_per_atom": 52, "band_gap_eV": 5.19, "band_gap_with_spin_orbit_eV": 5.17, "magnetic_order": "none"}, "notes_on_the_results": {"notes": ["The remaining notes are on the crystal's structure and ground state.", "The crystal's relaxation moved far from the starting structure."], "on_the_method": {"known_error": "In our tests on ten ionic halides to which it gave 4 to 6 eV, HSE06 was 1.1 to 2.6 eV narrower than the measured band gap."}}, "run_times": {"this_property": ["HSE06 single point with band energies, 2 runs (10 atoms): 20 s (36 k-points, bands at 6 k-points) and 24 s (24 k-points, bands at 2 k-points) on 16 vCPUs (Intel Xeon).", "HSE06+SOC single point with band energies (10 atoms, 24 k-points, bands at 2 k-points): 2.0 min on 16 vCPUs (Intel Xeon).", "Together these used 45 vCPU-minutes."]}}